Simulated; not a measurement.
{"formula": "BiSc2WO8", "space_group": "Cmmm", "property": "optical response and colour of a metal", "method": {"name": "r²SCAN", "program": "dft", "known_error": "In our tests on 21 metals, its reflectance near 633 nm missed the measured one by 4 percentage points in the median, but by 19 to 28 in copper, TiN and AuAl₂, and in an earlier test by 38 in VN."}, "notes": ["The spectrum is that of independent particles, without local fields or spin–orbit coupling. The free electrons' damping isn't calculated, but taken as 0.1 eV. The transitions between bands are smeared by 0.1 eV, and their lifetimes, which would smooth peaks and dips, are left out.", "A reflectance is a flat surface's at normal incidence, and the colour is that of its mirror reflection in daylight. They and ε are means over polarisations. The film is free-standing and has that mean ε, and the sunlight is AM1.5G. The sphere is far smaller than the wavelength, and a value for a range is a mean over photon energy.", "The lowest plasmon is taken as the first energy at which ε₁ rises through zero with an ε₂ under 2, or under 5 if that zero is sharp. The strongest peak of energy loss can lie far higher."], "structure": {"cell": {"a": 6.708, "b": 6.864, "c": 6.525}, "sites": [["Bi", "2a", 0, 0, 0], ["Sc", "4l", 0, 0.5, 0.2574], ["W", "2d", 0, 0, 0.5], ["O", "4g", 0.3178, 0, 0], ["O", "4h", 0.2869, 0, 0.5], ["O", "8n", 0, 0.1912, 0.2835]], "relaxed_in": "r²SCAN", "starting_structure": "a calculated one from the Alexandria database"}, "values": {"unscreened_plasma_energy_of_free_electrons_eV": 2.79, "least_unscreened_plasma_energy_over_polarisations_eV": 0.15, "polarisation_of_plasmon_and_onset": "along c", "lowest_plasmon_eV": 1.35, "interband_onset_eV": 2.0, "width_of_clear_window_above_plasmon_eV": 0.65, "reflectance_percent": {"450 nm": 18, "550 nm": 20, "633 nm": 16, "650 nm": 15}, "permittivity_at_633_nm": {"ε1": 5.2, "ε2": 0.7}, "interband_ε2": {"0.5 eV": 0.0, "0.75 eV": 0.0, "1 eV": 0.0, "1.25 eV": 0.01, "1.5 eV": 0.05, "2 eV": 0.68, "3 eV": 2.2, "5 eV": 4.7}, "colour_CIELAB": {"L*": 51, "a*": -7, "b*": 0, "C*": 7}, "sunlight_absorbed_by_an_opaque_piece_percent": 73, "daylight_through_a_10_nm_film_percent": 78, "width_of_hyperbolic_range_eV": 0.99, "absorption_of_a_small_sphere_in_water_um2_per_um3": {"400 to 700 nm": 6.6, "700 to 1350 nm": 13}, "mean_interband_ε2_from_800_to_2500_nm": 0.01}, "ground_state": {"method": "r²SCAN", "program": "dft", "energy_above_hull_meV_per_atom": 81, "magnetic_order": "none"}, "notes_on_the_results": {"notes": ["The free electrons' plasma energy is 2.79 eV (3.2 along a, 0.1 along b and 3.6 along c). The plasmon is given for light polarised along c, where the crystal conducts best. With the transitions between bands, the lowest plasmon lies at 1.35 eV, where that polarisation's ε₁ rises through zero and ε₂, with the free electrons' part, is 0.56. By axis, the lowest plasmons are: 1.28 eV along a, none under 8 eV along b and 1.35 eV along c.", "Up to 8 eV, the mean ε₂ of the transitions between bands has local peaks of 3.0 at 2.5 eV, 7.3 at 4.6 eV and 5.8 at 6.3 eV. For light polarised along c, the ε₂ of the transitions between bands first reaches 1 at 2.00 eV. It stays under 1 from the plasmon up to 2.00 eV, which is a clear window of 0.65 eV.", "Between 0.5 and 5 eV, a small sphere of it in water absorbs with its most prominent peak at 1.11 eV, where its cross-section for each volume is 55 μm² per μm³ and ε is −3.6 + 0.94i for the polarisation that absorbs most. The sphere's plasmon needs ε₁ near −3.5 and a small ε₂.", "From 0.3 eV, the lowest energy that is looked at, to 1.29 eV the crystal is hyperbolic: ε₁ is negative for one polarisation and positive for another, and in both larger in size than ε₂. The loss matters least at 0.80 eV, where ε is −10 + 2.0i along a, 4.9 + 0.00i along b and −13 + 2.5i along c. Its upper end is set by the negative ε₁, and just beyond it ε is −0.60 + 0.61i along c.", "The remaining notes are on the crystal's structure and ground state.", "The ground state's Fermi level lies about 1.0 eV below a gap of about 0.9 eV, with 1 hole between them for every 12 atoms."]}, "run_times": {"this_property": ["r²SCAN single point with independent-particle optics (12 atoms, 392 k-points, 196-point k-mesh for the optics, 114 bands, k·p interpolation between the k-points): 75 s on 4 vCPUs (AMD EPYC)."]}}